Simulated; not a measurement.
{"formula": "MgHf3Pd12", "space_group": "P4/mmm", "property": "optical response and colour of a metal", "method": {"name": "r²SCAN", "program": "dft", "known_error": "In our tests on 21 metals, its reflectance near 633 nm missed the measured one by 4 percentage points in the median, but by 19 to 28 in copper, TiN and AuAl₂, and in an earlier test by 38 in VN."}, "notes": ["The spectrum is that of independent particles, without local fields or spin–orbit coupling. The free electrons' damping isn't calculated, but taken as 0.1 eV. The transitions between bands are smeared by 0.1 eV, and their lifetimes, which would smooth peaks and dips, are left out.", "A reflectance is a flat surface's at normal incidence, and the colour is that of its mirror reflection in daylight. They and ε are means over polarisations. The film is free-standing and has that mean ε, and the sunlight is AM1.5G. The sphere is far smaller than the wavelength, and a value for a range is a mean over photon energy.", "The lowest plasmon is taken as the first energy at which ε₁ rises through zero with an ε₂ under 2, or under 5 if that zero is sharp. The strongest peak of energy loss can lie far higher. Over 8 eV ε₁ often grazes zero, so the plasmon can be many eV wide, and another zero could have counted. Its energy hasn't been tested against measurement."], "structure": {"cell": {"a": 3.973, "c": 15.878}, "sites": [["Mg", "1a", 0, 0, 0], ["Hf", "1b", 0, 0, 0.5], ["Hf", "2g", 0, 0, 0.2444], ["Pd", "1c", 0.5, 0.5, 0], ["Pd", "1d", 0.5, 0.5, 0.5], ["Pd", "2h", 0.5, 0.5, 0.2512], ["Pd", "4i", 0, 0.5, 0.1261], ["Pd", "4i", 0, 0.5, 0.3754]], "relaxed_in": "r²SCAN", "starting_structure": "a calculated one from the Alexandria database"}, "values": {"unscreened_plasma_energy_of_free_electrons_eV": 3.54, "least_unscreened_plasma_energy_over_polarisations_eV": 2.86, "polarisation_of_plasmon_and_onset": "across c", "lowest_plasmon_eV": 9.52, "interband_onset_eV": null, "reflectance_percent": {"450 nm": 64, "550 nm": 60, "633 nm": 56, "650 nm": 55}, "permittivity_at_633_nm": {"ε1": 27, "ε2": 30}, "interband_ε2": {"0.5 eV": 31, "0.75 eV": 13, "1 eV": 6.6, "1.25 eV": 9.1, "1.5 eV": 14, "2 eV": 32, "3 eV": 19, "5 eV": 7.4}, "colour_CIELAB": {"L*": 82, "a*": -2, "b*": -3, "C*": 4}, "sunlight_absorbed_by_an_opaque_piece_percent": 46, "daylight_through_a_10_nm_film_percent": 10, "width_of_hyperbolic_range_eV": 0.0, "absorption_of_a_small_sphere_in_water_um2_per_um3": {"400 to 700 nm": 8.0, "700 to 1350 nm": 2.7}, "mean_interband_ε2_from_800_to_2500_nm": 13}, "ground_state": {"method": "r²SCAN", "program": "dft", "energy_above_hull_meV_per_atom": 0, "magnetic_order": "none"}, "notes_on_the_results": {"notes": ["The free electrons' plasma energy is 3.54 eV (3.8 across c and 2.9 along c). The plasmon is given for light polarised across c, where the crystal conducts best. That polarisation's ε₁ first rises through zero at 0.85 eV, but with an ε₂ of 10 that is too damped to count as a plasmon. The lowest zero that is sharp, or has little loss, is the plasmon at 9.52 eV.", "Up to 8 eV, the mean ε₂ of the transitions between bands has a local peak of 38 at 2.3 eV. For light polarised across c, the ε₂ of the transitions between bands is already over 1 at 0.3 eV, the lowest energy that is looked at, so no onset is given. A clear window, in which it stays under 1 just above the plasmon, is looked for only where the plasmon lies under 5 eV.", "Between 0.5 and 5 eV, a small sphere of it in water absorbs with its most prominent peak at 0.85 eV, where its cross-section for each volume is 8.0 μm² per μm³ and ε is −0.36 + 10i for the polarisation that absorbs most. By 5 eV that cross-section has risen further, to 72. The sphere's plasmon needs ε₁ near −3.5 and a small ε₂.", "From 3.65 eV to 3.74 eV, ε₁ is negative for one polarisation and positive for another. But to count as hyperbolic it has to be larger in size than ε₂ in both, and no such range is 0.05 eV wide. Within that stretch it comes nearest at 3.68 eV, where ε is 0.24 + 14i across c and −0.82 + 14i along c."]}, "run_times": {"this_property": ["r²SCAN single point with independent-particle optics (16 atoms, 256 k-points, 128-point k-mesh for the optics, 304 bands, k·p interpolation between the k-points): 5.3 min on 4 vCPUs (Intel Xeon)."]}}